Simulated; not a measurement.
{"formula": "Y2Rh2Sb", "space_group": "Immm", "property": "Bader charges", "method": {"name": "r²SCAN, with Bader's analysis of the density", "program": "our DFT code", "known_error": "In our tests on over 100 crystals, our DFT code's and VASP's mean charges of an element differed by 0.01 e in the median, and by about 0.3 e at most, in perchlorates, where our DFT code's match a calculation with all the electrons."}, "notes": ["A Bader charge is not an oxidation state: in a salt it's usually smaller, and in an alloy it also counts how the atoms share the space.", "Our own script averages the atoms' charges, and gives any maximum of the density on a bond between two like atoms of a non-metal or metalloid to those atoms.", "Electrons between the atoms, as in an electride, count as an atom's unless the density has a maximum there.", "The values leave out spin–orbit coupling."], "values": {"mean_charges_e": {"Y": 1.67, "Rh": -1.33, "Sb": -0.68}, "mean_basin_volumes_Å3": {"Y": 15.5, "Rh": 23.7, "Sb": 27.0}}, "structure": {"cell": {"a": 4.402, "b": 5.793, "c": 8.275}, "sites": [["Y", "4i", 0, 0, 0.2966], ["Rh", "4g", 0, 0.271, 0], ["Sb", "2b", 0, 0.5, 0.5]], "relaxed_in": "r²SCAN", "starting_structure": "a calculated one from the Alexandria database"}, "ground_state": {"method": "r²SCAN", "program": "our DFT code", "energy_above_hull_meV_per_atom": 39, "magnetic_order": "none"}, "run_times": {"this_property": ["Our DFT code, r²SCAN single point with Bader charges (5 atoms, 864 k-points): 18 s on 4 vCPUs (Intel Xeon)."]}}